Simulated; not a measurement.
{"formula": "GeSi7O16", "space_group": "P3_121", "property": "core-level binding energy in X-ray photoemission", "of": {"line": "O 1s"}, "method": {"name": "HSE06 without the valence electrons' spin–orbit coupling, with a core electron taken out of one atom in a supercell of 72 atoms, and the valence electrons relaxed (ΔSCF)", "program": "dft", "known_error": "In our tests without moments, this calculation in HSE06 missed 25 measured lines of B to Ti by 0.45 eV on average, mostly on the low side."}, "notes": ["The hole leaves the supercell charged. The DFT code adds 0.86 eV for its periodic images, with the electrons' permittivity of 2.4 to 2.5 that it gives in r²SCAN.", "Counted from the valence band's top, an energy tells as much of that top as of the atom's charge, and a spectrum that is counted from the Fermi level would lie higher.", "The sites of O are numbered as the structure lists them, and a value without a site is the mean over its atoms.", "The energies are the calculation's own, with no measured line to set their scale. In the supercell, the DFT code's search for a lower state of the electrons was off. Satellites, vibrations and surfaces are left out.", "The remaining notes are on the crystal's structure and ground state.", "The gap in r²SCAN is typically 20 to 30% too narrow, by our tests."], "values": {"binding_energy_from_the_valence_band_top_eV": 527.76, "binding_energy_from_the_valence_band_top_by_site_eV": {"O1": 527.64, "O2": 527.63, "O3": 527.8, "O4": 527.8, "O5": 527.77, "O6": 527.83, "O7": 527.82, "O8": 527.76}, "counted_from": "the valence band's top"}, "structure": {"cell": {"a": 9.863, "c": 10.869}, "sites": [["Ge", "3a", 0.2342, 0, "1/3"], ["Si", "3a", 0.7353, 0, "1/3"], ["Si", "3b", 0.236, 0, "5/6"], ["Si", "3b", 0.7286, 0, "5/6"], ["Si", "6c", 0.2319, 0.5015, 0.3364], ["Si", "6c", 0.2345, 0.501, 0.8372], ["O", "6c", 0.0569, 0.8515, 0.28], ["O", "6c", 0.0657, 0.3689, 0.7857], ["O", "6c", 0.0721, 0.3667, 0.2747], ["O", "6c", 0.0735, 0.8663, 0.7739], ["O", "6c", 0.1336, 0.7057, 0.6092], ["O", "6c", 0.1417, 0.7081, 0.1136], ["O", "6c", 0.2057, 0.6379, 0.3937], ["O", "6c", 0.2106, 0.6373, 0.8961]], "relaxed_in": "r²SCAN", "starting_structure": "an ordered model of a disordered alloy, made by putting other elements into a structure from the Materials Project or the Crystallography Open Database and relaxing it with the learned potential PET-OMat"}, "ground_state": {"method": "r²SCAN", "program": "dft", "energy_above_hull_meV_per_atom": 13, "magnetic_order": "none"}, "notes_on_the_results": {"notes": ["The same calculation in plain r²SCAN gives a mean of 529.30 eV. Part of that difference is the core's own, and alike in all of the element's crystals."]}, "run_times": {"this_property": ["HSE06 single point (72 atoms, 9 k-points): 80 s on 16 vCPUs (AMD EPYC).", "r²SCAN DFPT permittivity and Born charges with their ground state (72 atoms, 18 k-points, further k-points of its own for the field's response): 1.7 min on 16 vCPUs (AMD EPYC).", "pydefect, image-charge correction: 2 s on 4 vCPUs (Intel Xeon).", "HSE06 ΔSCF core-level binding energy from a ground state and a spin-polarised core-hole run, 8 runs (72 atoms, 9 k-points): 17 to 20 min each on 32 vCPUs (AMD EPYC), summing to 2.5 h.", "r²SCAN single point (72 atoms, 9 k-points): 30 s on 4 vCPUs (AMD EPYC).", "r²SCAN ΔSCF core-level binding energy from a ground state and a spin-polarised core-hole run, 8 runs (72 atoms, 9 k-points): 79 to 96 s each on 16 vCPUs (AMD EPYC), summing to 11 min.", "Together these used 84 vCPU-hours."]}}